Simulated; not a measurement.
{"formula": "V2CoIr2CuAl2", "space_group": "P-4m2", "property": "magnetic moments under pressure", "method": {"name": "r²SCAN, from cells of slightly less and more volume with the shape and atoms relaxed, at 0 K", "program": "dft", "known_error": "In our tests of r²SCAN on three strongly magnetic metals, the net moment's fall with pressure was within 12% of the measured one in two of them, but three times too small in YFe₂, and in 29 crystals whose d ln m/d ln V was 1 or more, another meta-GGA found no magnetic order in half, and typically differed by a factor of two in the rest."}, "notes": ["The values leave out spin–orbit coupling.", "The remaining notes are on the crystal's structure and ground state.", "r²SCAN puts the magnetic metals Cr, Fe and Co too low in energy beside many of their compounds, so one that has been made can seem unstable, most of all where that element is among its competing phases.", "r²SCAN can give a metal moments that are too large, or that the real one lacks, and can choose the wrong order."], "values": {"log_moment_slope_with_log_volume": 0.06, "hydrostatic_bulk_modulus_GPa": 221}, "structure": {"cell": {"a": 4.198, "c": 5.951}, "sites": [["V", "2g", 0, 0.5, 0.2459], ["Co", "1a", 0, 0, 0], ["Ir", "1b", 0.5, 0.5, 0], ["Ir", "1d", 0, 0, 0.5], ["Cu", "1c", 0.5, 0.5, 0.5], ["Al", "2g", 0, 0.5, 0.7498]], "relaxed_in": "r²SCAN", "starting_structure": "a calculated one from the Open Quantum Materials Database"}, "ground_state": {"method": "r²SCAN", "program": "dft", "energy_above_hull_meV_per_atom": 55, "magnetic_order": "ferromagnetic"}, "notes_on_the_results": {"notes": ["With 2% less and more volume (steps of 0.02 in ln V), and the shape and atoms relaxed, in the same magnetic order, the pressure changes by +4.61 and −4.22 GPa, which is a bulk modulus of 221 GPa. Each 1% of volume changes a by 0.33% and c by 0.34%.", "The integral of the spin density's size, which is 0.36 μB per atom, changes by −0.13% when squeezed and by +0.12% when stretched, so d ln m/d ln V is 0.06. The net moment changes by +0.013 and −0.013 μB per formula unit."]}, "run_times": {"this_property": ["r²SCAN relaxation in a fixed cell, 5 runs (8 atoms, 810 k-points, spin-polarised): from 29 s (1 step) to 48 s (3 steps) on 16 vCPUs (Intel Xeon), summing to 3.0 min."]}}